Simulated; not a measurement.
{"formula": "SrMgGaAl2", "space_group": "Imm2", "property": "optical response and colour of a metal", "method": {"name": "r²SCAN", "program": "dft", "known_error": "In our tests on 21 metals, its reflectance near 633 nm missed the measured one by 4 percentage points in the median, but by 19 to 28 in copper, TiN and AuAl₂, and in an earlier test by 38 in VN."}, "notes": ["The spectrum is that of independent particles, without local fields or spin–orbit coupling. The free electrons' damping isn't calculated, but taken as 0.1 eV. The transitions between bands are smeared by 0.1 eV, and their lifetimes, which would smooth peaks and dips, are left out.", "A reflectance is a flat surface's at normal incidence, and the colour is that of its mirror reflection in daylight. They and ε are means over polarisations. The film is free-standing and has that mean ε, and the sunlight is AM1.5G. The sphere is far smaller than the wavelength, and a value for a range is a mean over photon energy. The dip is the lowest clear local minimum from 390 to 750 nm, and its place is only rough.", "The lowest plasmon is taken as the first energy at which ε₁ rises through zero with an ε₂ under 2, or under 5 if that zero is sharp. The strongest peak of energy loss can lie far higher. Over 8 eV ε₁ often grazes zero, so the plasmon can be many eV wide, and another zero could have counted. Its energy hasn't been tested against measurement."], "values": {"unscreened_plasma_energy_of_free_electrons_eV": 4.27, "least_unscreened_plasma_energy_over_polarisations_eV": 3.03, "polarisation_of_plasmon_and_onset": "along a", "lowest_plasmon_eV": 12.41, "interband_onset_eV": null, "reflectance_percent": {"450 nm": 54, "550 nm": 58, "633 nm": 58, "650 nm": 58}, "permittivity_at_633_nm": {"ε1": 2.1, "ε2": 29}, "dip_in_reflectance": {"wavelength_nm": 470, "reflectance_percent": 51}, "interband_ε2": {"0.5 eV": 16, "0.75 eV": 20, "1 eV": 21, "1.25 eV": 23, "1.5 eV": 26, "2 eV": 28, "3 eV": 21, "5 eV": 4.2}, "colour_CIELAB": {"L*": 80, "a*": 1, "b*": 3, "C*": 3}, "sunlight_absorbed_by_an_opaque_piece_percent": 43, "daylight_through_a_10_nm_film_percent": 19, "width_of_hyperbolic_range_eV": 0.32, "absorption_of_a_small_sphere_in_water_um2_per_um3": {"400 to 700 nm": 12, "700 to 1350 nm": 5.2}, "mean_interband_ε2_from_800_to_2500_nm": 22}, "structure": {"cell": {"a": 4.419, "b": 4.446, "c": 11.615}, "sites": [["Sr", "2a", 0, 0, 0], ["Mg", "2b", 0, 0.5, 0.2564], ["Ga", "2a", 0, 0, 0.391], ["Al", "2a", 0, 0, 0.6116], ["Al", "2b", 0, 0.5, 0.7538]], "relaxed_in": "r²SCAN", "starting_structure": "a calculated one from the Alexandria database"}, "ground_state": {"method": "r²SCAN", "program": "dft", "energy_above_hull_meV_per_atom": 0, "magnetic_order": "none"}, "notes_on_the_results": {"notes": ["The free electrons' plasma energy is 4.27 eV (5.0 along a, 4.6 along b and 3.0 along c). The plasmon is given for light polarised along a, where the crystal conducts best. That polarisation's ε₁ first rises through zero at 1.09 eV, but with an ε₂ of 13 that is too damped to count as a plasmon. The lowest zero that is sharp, or has little loss, is the plasmon at 12.41 eV.", "Up to 8 eV, the mean ε₂ of the transitions between bands has local peaks of 29 at 1.9 eV and 23 at 2.9 eV. For light polarised along a, the ε₂ of the transitions between bands is already over 1 at 0.3 eV, the lowest energy that is looked at, so no onset is given. A clear window, in which it stays under 1 just above the plasmon, is looked for only where the plasmon lies under 5 eV.", "At 633 nm, by axis, ε is 2.3 + 26i along a, 6.9 + 29i along b and −3.0 + 31i along c. Depending on the polarisation, it reflects 57% along a, 56% along b and 62% along c, a contrast of 6 points.", "Between 0.5 and 5 eV, a small sphere of it in water absorbs with its most prominent peak at 2.56 eV, where its cross-section for each volume is 16 μm² per μm³ and ε is −0.51 + 16i for the polarisation that absorbs most. By 5 eV that cross-section has risen further, to 101. The sphere's plasmon needs ε₁ near −3.5 and a small ε₂.", "From 0.51 eV to 0.83 eV the crystal is hyperbolic: ε₁ is negative for one polarisation and positive for another, and in both larger in size than ε₂. The loss matters least at 0.58 eV, where ε is −46 + 31i along a, −35 + 31i along b and 26 + 18i along c. Its lower end is set by the positive ε₁, and just beyond it ε is 15 + 15i along c. Its upper end is set by the positive ε₁, and just beyond it ε is 39 + 40i along c."]}, "run_times": {"this_property": ["r²SCAN single point with independent-particle optics (5 atoms, 512 k-points, 38 empty bands): 3.1 min on 4 vCPUs (AMD EPYC)."]}}